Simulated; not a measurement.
{"formula": "MnRu2As", "space_group": "Fm-3m", "property": "plasma frequency and Fermi velocity", "method": {"name": "r²SCAN", "program": "The DFT code and BoltzTraP2 26.3.1", "known_error": "In our tests on 28 metals, its plasma frequencies missed the measured ones by 13% in the median and were mostly too high, most of all in the magnets Fe and FeSn, at 1.7 and 2.6 times the measured."}, "notes": ["BoltzTraP2 interpolated the bands from 213 irreducible k-points. The sums over the Fermi surface are at 300 K, without spin–orbit coupling, averaged over magnetic domains. The plasma frequency is Drude's, unscreened. All electrons are taken to have one mean free path λ, which isn't calculated. Correlations that make electrons heavier are left out.", "These are the figures of the magnetic order that is given, and can change much with that order.", "The remaining notes are on the crystal's structure and ground state.", "r²SCAN can give a metal moments that are too large, or that the real one lacks, and can choose the wrong order."], "caution": "The crystal's structure or ground state is in some doubt; see the notes after the results.", "structure": {"cell": {"a": 6.004}, "sites": [["Mn", "4a", 0, 0, 0], ["Ru", "8c", 0.25, 0.25, 0.25], ["As", "4b", 0.5, 0.5, 0.5]], "relaxed_in": "r²SCAN", "starting_structure": "a calculated one from the Alexandria database"}, "values": {"plasma_frequency_eV": 4.17, "rms_fermi_velocity_1e5_m_per_s": 4.5, "resistivity_times_mean_free_path_1e-16_ohm_m2": 13.4}, "ground_state": {"method": "r²SCAN", "program": "dft", "energy_above_hull_meV_per_atom": 74, "magnetic_order": "antiferromagnetic", "kind_of_order_is_decided_in_this_method": false}, "notes_on_the_results": {"notes": ["On their own k-mesh, these sums have 0.45 states per eV and atom at the Fermi level.", "The remaining notes are on the crystal's structure and ground state.", "The magnetic order is undecided, since the lowest states are too close to rank with confidence.", "In its magnetic order, a distortion strains the crystal by up to 0.6% and shifts atoms by up to 0.03 Å, which is averaged out in the structure that is given."]}, "run_times": {"this_property": ["r²SCAN single point with band energies, 3 runs (8 atoms, 2,048 k-points, spin-polarised): from 17 s (bands at 98 k-points) to 29 s (bands at 320 k-points) on 16 vCPUs (AMD EPYC), summing to 70 s.", "BoltzTraP2, band interpolation and Boltzmann transport, 2 runs (8 atoms, 6 bands): 7 s (98 irreducible k-points) and 7 s (213 irreducible k-points) on 4 vCPUs (AMD EPYC).", "Together these used 20 vCPU-minutes."]}}